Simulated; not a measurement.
{"formula": "CeHf7O16", "space_group": "P-1", "property": "lattice thermal conductivity", "of": {"temperature_K": 600}, "method": {"name": "the phonons' Boltzmann equation with three-phonon, four-phonon and isotope scattering, and wave-like tunnelling between branches, on forces from r²SCAN", "program": "The DFT code, phono3py 4.13 and FourPhonon 1.3, with our own scripts for the force constants", "known_error": "In our test of r²SCAN near 300 K on 7 crystals with such strongly damped phonons, it was typically a factor of 1.4 from the measured value, and mostly too low."}, "notes": ["The conductivity is the ordered model's. Scattering by disorder is left out, so the disordered alloy's may be several times lower, above all where it mixes unlike masses.", "The conductivity is a mean over directions, for the perfect lattice as it is at 0 K, whether or not that survives to this temperature.", "The force constants were fitted to the forces in 142 randomly displaced supercells, with Born charges found by perturbation theory with r²SCAN.", "The strongest bonds set the cubic forces' share, which says little of a loosely held atom.", "The carriers' medians are weighted by the heat that each mode carries, and that of the free path needn't be the product of the other two. These medians follow whichever modes still carry the heat, so more scattering can raise them.", "Branches are counted from the lowest at each wavevector.", "The phonons' mesh has 75 wavevectors, and a listed mode's share of the heat is that of all its equivalent wavevectors together. The modes nearest Γ also stand for the longer waves that the mesh misses, so their shares, and those of the lowest frequencies, depend on the mesh.", "Tunnelling between branches is in the conductivity, and is left out of the shares of the heat and of the medians.", "This cell is nearly made up of copies of a smaller one, whose branches it folds together, so tunnelling's share isn't settled. In our test, on structures that a learned potential relaxed and with its forces, practically pure MgO, Si and AlN in cells of 16 to 64 atoms got 11 to 25% less conductivity than in their own cells, and up to 22% of it counted as tunnelling, against under 1%.", "An element's sites are numbered in the order in which the structure lists them.", "Wavevectors q are in the reciprocal axes of the conventional cell.", "The values leave out spin–orbit coupling.", "The remaining notes are on the crystal's structure and ground state.", "The gap in r²SCAN is typically 20 to 30% too narrow, by our tests."], "caution": "Some of these results are doubtful; see the notes after them.", "structure": {"cell": {"a": 8.584, "b": 8.612, "c": 9.554, "alpha": 110.58, "beta": 107.66, "gamma": 105.43}, "sites": [["Ce", "2i", 0.1283, 0.1184, 0.2786], ["Hf", "2i", 0.1264, 0.6138, 0.7828], ["Hf", "2i", 0.1665, 0.9082, 0.5343], ["Hf", "2i", 0.1692, 0.4147, 0.0368], ["Hf", "2i", 0.3324, 0.5979, 0.4696], ["Hf", "2i", 0.3392, 0.0962, 0.9654], ["Hf", "2i", 0.3753, 0.3843, 0.7178], ["Hf", "2i", 0.3787, 0.8784, 0.215], ["O", "2i", 0.086, 0.6326, 0.3987], ["O", "2i", 0.0994, 0.1407, 0.9066], ["O", "2i", 0.1112, 0.6467, 0.0144], ["O", "2i", 0.1116, 0.1478, 0.5237], ["O", "2i", 0.1328, 0.3654, 0.2395], ["O", "2i", 0.1457, 0.8486, 0.7405], ["O", "2i", 0.2375, 0.4476, 0.8582], ["O", "2i", 0.2383, 0.9346, 0.356], ["O", "2i", 0.2625, 0.5519, 0.6414], ["O", "2i", 0.275, 0.0464, 0.137], ["O", "2i", 0.3675, 0.1541, 0.7632], ["O", "2i", 0.3691, 0.6546, 0.2631], ["O", "2i", 0.3919, 0.8456, 0.9838], ["O", "2i", 0.3981, 0.3623, 0.4954], ["O", "2i", 0.4131, 0.8728, 0.6079], ["O", "2i", 0.4131, 0.3733, 0.1085]], "relaxed_in": "r²SCAN", "starting_structure": "an ordered model of a disordered alloy, made by putting other elements into a structure from the Materials Project or the Crystallography Open Database and relaxing it with the learned potential PET-OMat"}, "values": {"conductivity_W_per_m_K": 2.9, "conductivity_by_axis_W_per_m_K": {"a": 3.1, "b": 3.0, "c": 2.7}, "principal_conductivities_W_per_m_K": [2.6, 3.0, 3.3], "isotopically_pure_conductivity_W_per_m_K": 2.9, "conductivity_in_100_nm_grains_W_per_m_K": 2.6, "conductivity_by_axis_within_one_100_nm_grain_W_per_m_K": {"a": 2.8, "b": 2.7, "c": 2.5}, "frequency_below_which_heat_is_carried_in_100_nm_grains_cm-1": {"50%": 69, "90%": 293}, "percent_of_heat_by_the_lowest_three_branches_in_100_nm_grains": 57, "lattice_thermal_diffusivity_mm2_per_s": 0.91, "isochoric_heat_capacity_MJ_per_m3_K": 3.22, "heat_carriers": {"median_free_path_nm": 13, "median_speed_km_per_s": 2.8, "median_lifetime_ps": 4.2, "percent_of_heat_capacity_that_carries_half_the_heat": 0.76}, "frequency_below_which_heat_is_carried_cm-1": {"50%": 60, "90%": 223}, "percent_of_heat_by_frequency_cm-1": {"0 to 50": 31, "50 to 100": 42, "100 to 150": 9, "150 to 200": 6, "200 to 250": 2, "250 to 300": 1, "300 to 350": 1, "350 to 400": 2, "400 to 450": 2, "over 450": 4}, "percent_of_heat_by_branch": {"1": 23, "2": 26, "3": 15, "4": 3, "5": 2, "6": 2, "7 to 144": 30}, "modes_that_carry_the_most_heat": [{"branch": 2, "at": "q = (1/5, 0, 0)", "equivalent_wavevectors": 2, "frequency_cm-1": 30, "speed_km_per_s": 3.5, "lifetime_ps": 19, "percent_of_heat": 3.8}, {"branch": 3, "at": "q = (0, 1/5, 0)", "equivalent_wavevectors": 2, "frequency_cm-1": 56, "speed_km_per_s": 5.9, "lifetime_ps": 5.2, "percent_of_heat": 2.9}, {"branch": 3, "at": "q = (1/5, 0, 0)", "equivalent_wavevectors": 2, "frequency_cm-1": 53, "speed_km_per_s": 5.7, "lifetime_ps": 5.5, "percent_of_heat": 2.8}, {"branch": 2, "at": "q = (1/5, −1/5, 0)", "equivalent_wavevectors": 2, "frequency_cm-1": 31, "speed_km_per_s": 3.4, "lifetime_ps": 14, "percent_of_heat": 2.6}, {"branch": 2, "at": "q = (1/5, 0, −1/3)", "equivalent_wavevectors": 2, "frequency_cm-1": 42, "speed_km_per_s": 3.1, "lifetime_ps": 11, "percent_of_heat": 2.4}, {"branch": 1, "at": "q = (0, 1/5, 0)", "equivalent_wavevectors": 2, "frequency_cm-1": 25, "speed_km_per_s": 3.1, "lifetime_ps": 15, "percent_of_heat": 2.4}, {"branch": 1, "at": "q = (1/5, −1/5, 0)", "equivalent_wavevectors": 2, "frequency_cm-1": 29, "speed_km_per_s": 3.1, "lifetime_ps": 12, "percent_of_heat": 1.9}, {"branch": 3, "at": "q = (0, 1/5, −1/3)", "equivalent_wavevectors": 2, "frequency_cm-1": 71, "speed_km_per_s": 5.2, "lifetime_ps": 3.1, "percent_of_heat": 1.9}], "heat_capacity_weighted_anharmonic_linewidth_percent_of_frequency": 4.3, "cubic_forces_at_classical_thermal_displacements_percent_of_harmonic": 17, "four_phonon_percent_of_heat_carrying_phonons_scattering": 12, "tunnelling_percent_of_conductivity": null}, "ground_state": {"method": "r²SCAN", "program": "dft", "energy_above_hull_meV_per_atom": 33, "magnetic_order": "none"}, "notes_on_the_results": {"notes": ["The direction of the lowest principal value lies 15° from the normal to a and b.", "The conductivity would be 9% higher without four-phonon scattering, and unchanged in the relaxation-time approximation.", "Our own correction for the longest sound waves, which phono3py's mesh samples poorly, gives 11% of the conductivity.", "The grains' walls are taken to scatter every phonon. The conductivity in grains includes 1.1 W/(m K) of tunnelling, which was calculated again with the walls' scattering added to the modes' widths. The values by axis within one grain include tunnelling.", "Tunnelling isn't calculated again for the mean values without four-phonon scattering and with one isotope of each element, but is held at 1.1 W/(m K).", "By the fitted force constants, the lowest optical mode at Γ is 71 cm⁻¹, with 79% of its kinetic energy on O (21% on O10 and 15% on O2) and 14% on Hf; and the lowest mode of the waves that double the cell, at q = (1/2, 0, 1/2), is 60 cm⁻¹, with 82% of its kinetic energy on Hf (17% on Hf5 and 15% on Hf2) and 12% on O. A mode can be low because its atoms are heavy, so these shares needn't show which atom is held most loosely.", "At 600 K its phonons are strongly damped. Heat then also shifts their frequencies, which is left out, and can change the value by a third or more.", "A separate calculation of its harmonic spectrum, by frozen waves, found no imaginary mode at its own wavevectors."]}, "run_times": {"this_property": ["Drawing of randomly displaced supercells: 15 s on 4 vCPUs (AMD EPYC).", "r²SCAN single point, 109 runs: from 63 s (144 atoms, 2 k-points) to 18 min (240 atoms, 4 k-points) on 16 vCPUs, summing to 11 h.", "r²SCAN single point, 32 runs: from 7 s (144 atoms, 4 k-points) to 25 s (240 atoms, 4 k-points) on one H100 GPU, summing to 6.7 min.", "r²SCAN single point, 5 runs: from 7.1 min (144 atoms, 2 k-points) to 21 min (240 atoms, 1 k-point) on 4 vCPUs, summing to 62 min.", "r²SCAN DFPT permittivity and Born charges with their ground state (48 atoms, 36 k-points, 4×4×4 k-mesh for the field's response in a reduced basis): 7.3 min on one H100 GPU.", "phono3py and FourPhonon, phonon Boltzmann transport with three-phonon scattering and randomly sampled four-phonon processes, after a fit of force constants to given forces (48 atoms, 75 three-phonon q-points): 92 min on 16 vCPUs (Intel Xeon).", "Together these used 200 vCPU-hours and 14 min of an H100."]}}